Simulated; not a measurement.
{"formula": "Sc2TeSe2", "space_group": "Immm", "property": "point defect", "of": {"defect": "interstitial H"}, "method": {"name": "DD-RSH-CAM supercell at one k-point, with the atoms held where r²SCAN+rVV10 left them after a search in PBEsol, and corrected for its size", "program": "VASP 6.6.1, with our DFT code for the band gap and the permittivities, and pydefect 0.10.1 for the correction", "known_error": "Hydrogen's levels were 0.13 eV from measured ones on average in eight semiconductors."}, "notes": ["Charges from +1 to −1 were calculated, in a supercell of 50 atoms whose images lie 11.4 Å apart. There, at one mean-value k-point, away from Γ, VASP relaxed ten defect structures with PBEsol, and then, with r²SCAN+rVV10, the best at each charge that the defect held. A relaxation stops, often at its first step in the second functional, once it is predicted to gain under 4 meV more in the first or 8 meV in the second, and that gain is counted. One that runs out of steps may have up to 50 meV left. The size correction (after Kumagai and Oba) uses a static permittivity of 17 to 25 by axis.", "Only its likeliest places were calculated, so a lower one may have been missed. Only the nearest neighbours are listed, so longer bonds may be left out.", "The remaining notes are on the crystal's structure and ground state.", "Without spin–orbit coupling, a narrow gap in r²SCAN+rVV10 of a compound of Sb, Te, Hg or Tl can be too wide as well as too narrow.", "With spin–orbit coupling a gap in r²SCAN+rVV10 is usually too narrow, so it needn't be nearer the real one than the gap without."], "structure": {"cell": {"a": 3.96, "b": 5.354, "c": 12.522}, "sites": [["Sc", "4i", 0, 0, 0.1687], ["Te", "2b", 0, 0.5, 0.5], ["Se", "4j", 0.5, 0, 0.3142]], "relaxed_in": "r²SCAN+rVV10", "starting_structure": "a calculated one, made by putting other elements into a structure from the Materials Project or the Crystallography Open Database and relaxing it with the learned potential PET-OMat"}, "values": {"host_band_gap_eV": 1.52, "stable_charges": [1, -1], "transition_levels": [{"charges": "+1/-1", "above_valence_band_eV": 1.23, "below_conduction_band_eV": 0.29}]}, "ground_state": {"method": "r²SCAN+rVV10", "program": "our DFT code", "energy_above_hull_meV_per_atom": 33, "magnetic_order": "none"}, "notes_on_the_results": {"notes": ["VASP then ran DD-RSH-CAM on two of the defect's structures and on the perfect cell, with the atoms held. Those are the states that were stable in r²SCAN or might become so, and the hybrid hasn't tested any other charge. The valence-band top is the perfect cell's highest level, moved by r²SCAN's step from its k-point to the true top, and the gap of 1.5 eV is DD-RSH-CAM's by our DFT code. These values leave out spin–orbit coupling, which narrows the ground state's gap by 0.15 eV. DD-RSH-CAM's share of exact exchange falls from 100% at short range to 10% at long range, which is the inverse of the crystal's electronic permittivity, and is half way between at 0.4 Å.", "As the Fermi level rises through the gap, the defect's charge goes from +1 to −1. (+1/−1) lies 1.23 eV above the valence-band top and 0.29 eV below the conduction-band bottom. It takes more than one electron at once (negative U), and there the charge 0 lies 0.27 eV higher by a hydrogen-like estimate.", "Counting from the valence-band top, the study from r²SCAN+rVV10's energies, in HSE06's gap of 1.3 eV, has (+1/−1) at 1.01 eV. That puts (+1/−1) 0.32 eV below HSE06's conduction-band bottom.", "At a charge of +1, it has 1 Te at 1.68 Å. At a charge of −1, it has 3 Sc at 2.04 to 2.10 Å and 1 Se at 2.49 Å."]}, "run_times": {"this_property": ["Our DFT code, r²SCAN DFPT permittivity and Born charges with their ground state (5 atoms, 200 k-points, further k-points of its own for the field's response): 71 s on 4 vCPUs (Intel Xeon 6975P-C).", "Our DFT code, RPA@r²SCAN dielectric matrix at one q-point with its ground state (5 atoms, 9 k-points, 1,191 empty bands, 150 eV screening cutoff): 15 s on 16 vCPUs (AMD EPYC).", "Our DFT code, DD-RSH-CAM single point (5 atoms, 135 k-points): 46 s on 16 vCPUs (AMD EPYC).", "Our DFT code, DD-RSH-CAM's screened stand-in single point with band energies (5 atoms, 135 k-points, bands at 8 k-points): 1.8 min on 16 vCPUs (AMD EPYC).", "Our DFT code, r²SCAN single point, 2 runs (5 atoms): 7 s (72 k-points) and 12 s (320 k-points) on 4 vCPUs (AMD EPYC).", "Our DFT code, r²SCAN single point with band energies, 2 runs (5 atoms, 72 k-points): 8 s (bands at 28 k-points) and 10 s (bands at 78 k-points) on 4 vCPUs (AMD EPYC).", "Our DFT code, HSE06 single point with band energies (5 atoms, 135 k-points, bands at 6 k-points): 76 s on 16 vCPUs (AMD EPYC).", "Our DFT code, r²SCAN single point with band energies (5 atoms, 144 k-points, bands at 4 k-points): 7 s on 4 vCPUs (AMD EPYC).", "Our DFT code, r²SCAN DFPT Γ-point phonons, permittivity and Born charges with their ground state (5 atoms, 135 k-points, further k-points of its own for the field's response): 27 s on 16 vCPUs (AMD EPYC).", "pydefect, finite-size charge corrections, 12 runs: 2 to 4 s each on 4 vCPUs, summing to 33 s.", "Its runs, timed or not, include those on the perfect crystal, and the semilocal search for the defect's structures."]}}